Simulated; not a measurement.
{"formula": "BiVSe2", "space_group": "C2", "property": "altermagnetism and spin splitting", "method": {"name": "r²SCAN", "program": "dft", "known_error": "Its classing of a given order agreed with a second analysis for all 137 antiferromagnets in our tests, so it is as sure as the calculated order and structure."}, "notes": ["The values leave out spin–orbit coupling.", "The remaining notes are on the crystal's structure and ground state.", "Without a U, r²SCAN can turn an insulating sulfide or selenide with moments into a metal, as r²SCAN did GaV₄S₈ in our tests, though most such metals had no gap in HSE06 either.", "r²SCAN can give a metal moments that are too large, or that the real one lacks, and can choose the wrong order."], "structure": {"cell": {"a": 17.515, "b": 3.669, "c": 6.171, "beta": 95.57}, "sites": [["Bi", "2a", 0, 0, 0], ["Bi", "2b", 0, 0.3629, 0.5], ["V", "4c", 0.2484, 0.4485, 0.2777], ["Se", "4c", 0.1638, 0.4462, 0.5704], ["Se", "4c", 0.1719, 0.9519, 0.0622]], "relaxed_in": "r²SCAN", "starting_structure": "a calculated one from the Alexandria database"}, "values": {"is_altermagnet": false, "largest_spin_moment_within_a_sphere_μB": 1.79, "best_other_order_less_best_altermagnet_meV_per_magnetic_atom": -153}, "ground_state": {"method": "r²SCAN", "program": "dft", "energy_above_hull_meV_per_atom": 73, "magnetic_order": "antiferromagnetic"}, "notes_on_the_results": {"notes": ["In the calculated order, spins are parallel out to 7.34 Å, and opposed in all of the V–V pairs at 8.95 Å and in all at 8.97 Å. The real crystal's pattern can be another.", "It isn't an altermagnet, since a translation takes one spin's atoms to the other's, which makes the two spins' bands the same at every k-point. Of the orders that were searched, the best altermagnet lies 153 meV per V higher. That compares the best order of each sort on the structure and k-points of the search's rougher runs, and so leaves out what each gains by relaxing.", "The remaining notes are on the crystal's structure and ground state.", "Spin–orbit coupling takes the ground state's density of states at the Fermi level from 0.17 to 0.22 per eV per atom."]}}